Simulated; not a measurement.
{"formula": "SrCe2S4", "space_group": "I-42d", "property": "relaxed structure and formation energy", "method": {"name": "r²SCAN", "program": "dft", "known_error": "On compounds other than oxides and halides in our tests, it missed measured formation enthalpies by 0.06 eV per atom and volumes by 1.6% on average. Its competing phases and elements may have used any of our builds. Put on one zero, their energies agreed within 0.13 meV per atom in nine of ten, but about one magnetic run in fifty ended in another state."}, "notes": ["A learned potential took the relaxation's first steps, and DFT finished it. No distortion of lower symmetry was looked for, except any that an order of spins or orbitals brings, so the crystal may be unstable against one.", "The hull is built from a list of measured and predicted phases of these elements, in the same method. Most of those were relaxed by a learned potential and then loosely by DFT, which in a few left the potential's cell as it was.", "The formation energy is relative to fcc Sr (ferromagnetic in r²SCAN, unlike the real metal; the moments lower that metal by about 8 meV per Sr atom), fcc Ce and orthorhombic S₈.", "The relaxed crystal is itself among the listed phases, one from the Materials Project.", "r²SCAN leaves the 4f electron of trivalent Ce at the Fermi level, which can make an insulator a metal. A partly filled 4f shell has several states in r²SCAN, and a calculation can end in one that is up to 0.1 eV per atom above the lowest.", "Its gap is called direct or indirect in the zone of the magnetic cell, which is twice as large as the crystal's primitive cell and folds its bands.", "r²SCAN can choose the wrong magnetic order, or give one to a crystal that really has none.", "The moment on Ce is the spin alone, without the orbital moment, which opposes the spin and is usually larger."], "caution": "Some of these results are doubtful; see the notes after them.", "values": {"formation_energy_eV_per_atom": -2.437, "energy_above_hull_meV_per_atom": 0, "cohesive_energy_eV_per_atom": 5.52, "band_gap_eV": 0.95, "gap_is_direct": true, "least_direct_gap_eV": 0.95, "density_g_per_cm3": 4.92, "volume_Å3_per_atom": 23.92, "magnetic_order": "antiferromagnetic", "kind_of_order_is_decided_in_this_method": false, "net_moment_μB_per_formula_unit": 0.0, "dimensions_of_bonding": 3, "is_polar": false, "nearest_neighbours_Å": {"Ce–S": 2.87, "Sr–S": 2.97}, "neighbours": {"Sr": "8 S (4 at 2.97 and 4 at 3.17 Å)", "Ce": "8 S at 2.87 to 3.14 Å", "S": "4 Ce at 2.87 to 3.14 Å and 2 Sr at 2.97 and 3.17 Å"}, "lowest_mixture_of_other_formulas": [{"formula": "Ce2S3", "space_group": "Pnma", "share_of_atoms": 0.714, "formation_energy_eV_per_atom": -2.422, "structure_is_from": "the Materials Project"}, {"formula": "SrS", "space_group": "Fm-3m", "share_of_atoms": 0.286, "formation_energy_eV_per_atom": -2.464, "structure_is_from": "the Materials Project"}], "energy_above_that_mixture_meV_per_atom": -3}, "structure": {"cell": {"a": 8.765, "c": 8.717}, "sites": [["Sr", "4a", 0, 0, 0], ["Ce", "8d", 0.3727, 0.25, 0.125], ["S", "16e", 0.0739, 0.1746, 0.3092]], "relaxed_in": "r²SCAN", "before_relaxation": {"source": "a calculated one from the Materials Project", "space_group": "I-42d", "cell": {"a": 8.69, "c": 8.698}, "sites": [["Sr", "4a", 0, 0, 0], ["Ce", "8d", 0.3742, 0.25, 0.125], ["S", "16e", 0.0762, 0.1726, 0.3082]]}}, "notes_on_the_results": {"notes": ["Through its 8 S, Sr shares faces with 8 Ce, edges with 4 Sr, and corners with 8 Ce. Through its 8 S, Ce shares faces with 4 Sr and 4 Ce, edges with 4 Ce, and corners with 4 Sr and 4 Ce.", "Another structure of this formula, one built by analogy with a form of SrTb₂S₄, in space group Pnma, lies 17 meV per atom above the crystal.", "The magnetic order is undecided, since the states that were compared may fill their orbitals differently.", "Beside the open 4f shell of trivalent Ce, the gap in r²SCAN usually opens at the 4f levels, and one of this size was typically a third of HSE06's in our tests."]}, "run_times": {"relaxation_and_ground_state": ["The learned potential PET-MAD, first guess at the structure, which DFT may not use (14 atoms): 12 s on 4 vCPUs (AMD EPYC).", "r²SCAN single point, 4 runs (14 atoms, spin-polarised): from 2.9 min (4×4×4 k-mesh, light settings) to 5.2 min (5×5×5 k-mesh) on 4 vCPUs (Intel Xeon), summing to 15 min.", "r²SCAN single point, 10 runs (spin-polarised): from 87 s (14 atoms, 192 k-points) to 20 min (28 atoms, 96 k-points) on 16 vCPUs, summing to 43 min.", "r²SCAN relaxation, 2 runs (spin-polarised): 3.0 min (14 atoms, 4×4×4 k-mesh, 6 steps) and 21 min (28 atoms, 32 k-points, 5 steps) on 16 vCPUs (Intel Xeon).", "r²SCAN single point (14 atoms, 4×4×4 k-mesh, light settings): 18 s on 4 vCPUs (Intel Xeon).", "r²SCAN relaxation, with its SCF unconverged (28 atoms, 32 k-points, spin-polarised): 4.0 min on 16 vCPUs (Intel Xeon).", "r²SCAN single point with band energies, 2 runs (28 atoms, 96 k-points, spin-polarised): 20 min (bands at 73 k-points) and 20 min (bands at 40 k-points) on 16 vCPUs (Intel Xeon).", "Together these used 31 vCPU-hours."]}}